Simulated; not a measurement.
{"material": "amorphous Si₅₅B₄₅ oxide", "family": "silicate glasses and oxynitrides", "design": {"base": "B", "second": "Si", "second_percent": 55, "third": null, "third_percent": 0, "fourth": null, "fourth_percent": 0, "nitrogen": 0}, "nominal_atomic_percent": {"B": 16.22, "O": 63.96, "Si": 19.82}, "method": "One cell of this glass, which learned potentials quenched from the melt and DFT then relaxed. One cell's values scatter about the glass's. Springs kept the hot anions from pairing. So fast a quench leaves more disorder than a real glass has, and the composition may really crystallise or unmix. VASP then calculated the cells in r²SCAN+rVV10 at one k-point, without spin. A cell counts as relaxed if no force is over 0.15 eV/Å. A learned potential proposes how the ions follow a strain or a field, and directions in which it slides are pinned. That can leave one cell's modulus a fifth too high. The moduli are Voigt's averages, an upper bound. Neighbours are counted within 1.32 times the cation's usual distance to its three nearest anions, and their means are over the cations. The mean bond length averages each kind of bond's median. The formation energy is from the elements' crystals and molecules, whose runs had their own cutoff and k-meshes, with no correction. The electrons' responses are plain r²SCAN's. The spectrum is of independent electrons on a finer mesh, with the empty bands raised by HSE06's shift. Tauc's line is fitted where α is 30,000 to 200,000 per cm, and no gap is given where it ends well below the cells' lowest transitions. The index is at 633 nm, from ε∞ in a finite field, with that spectrum's dispersion.", "check_against_measurements": {"summary": "Against measurements on dense films and bulk glasses of oxides and oxynitrides, this method's mean error, and its root-mean-square error in a change, were: density 1% low and 5% (45 cases); Young's modulus 18% low and 21% (29 cases); index 1% high and 3% (34 cases); dielectric constant κ 3% low and 37% (76 cases); Tauc gap 13% low and 23% (31 cases, and 1 with no value). Over amorphous materials of all sorts, they were 1% high and 2% for 50 bond lengths, and 1% high and 13% for 53 coordination numbers. No formation energy or thermal conductivity was compared.", "properties": {"density": {"bar": "met", "least_change_taken_as_resolved": "12%"}, "Young's modulus": {"bar": "missed, with an error in a change of 21% (23% among films), against a bar of 11% and 64% for predicting no change", "least_change_taken_as_resolved": "26%"}, "refractive index": {"bar": "missed, with an error in a change of 4.1% among films, against a bar of 3.5% and 19% for predicting no change", "least_change_taken_as_resolved": "7%"}, "dielectric constant κ": {"bar": "missed, with an error in a change of 37% (45% among films), against a bar of 15% and 90% for predicting no change", "least_change_taken_as_resolved": "57%"}, "Tauc gap": {"bar": "missed, with an error in a change of 23%, against a bar of 9% and 39% for predicting no change", "least_change_taken_as_resolved": "26%"}, "mean bond length": {"bar": "missed, with an error in a change of 2.7% among films, against a bar of 2% and 22% for predicting no change", "least_change_taken_as_resolved": "4%"}, "mean coordination number": {"bar": "missed, with an error in a change of 13% (15% among films), against a bar of 10% and 69% for predicting no change", "least_change_taken_as_resolved": "17%"}}}, "atoms_in_the_cell": {"B": 16, "O": 64, "Si": 20}, "density_g_per_cm3": 2.017, "youngs_modulus_gpa": 36.669, "mean_coordination": 3.556, "mean_bond_length_angstrom": 1.525, "formation_energy_ev_per_atom": -2.762, "bulk_modulus_gpa": 20.03, "shear_modulus_gpa": 15.344, "failures": [], "structure_from_the_learned_potential": {"cubic_cell_side_angstrom": 11.409, "positions_angstrom": {"B": [[7.14, 0.661, 0.073], [2.463, 8.035, 6.721], [0.954, 8.212, 4.852], [10.024, 9.675, 1.413], [1.539, 4.112, 2.121], [8.764, 4.595, 0.84], [2.59, 3.225, 8.492], [4.713, 0.135, 10.666], [6.77, 3.233, 7.1], [1.005, 9.668, 0.619], [4.979, 5.28, 4.394], [2.892, 0.814, 9.048], [7.468, 2.663, 1.699], [5.634, 3.064, 3.354], [8.915, 4.248, 8.069], [6.071, 7.828, 10.4]], "O": [[0.624, 3.742, 3.074], [3.947, 11.016, 0.241], [9.195, 1.21, 6.191], [11.323, 2.506, 5.334], [3.757, 5.844, 4.581], [8.414, 0.199, 11.149], [1.427, 3.913, 8.301], [8.601, 5.036, 9.142], [10.633, 11.005, 9.419], [6.737, 1.882, 6.919], [6.903, 6.965, 9.735], [1.602, 4.506, 5.382], [10.235, 9.541, 7.027], [3.317, 8.538, 7.673], [4.149, 0.598, 9.505], [2.406, 7.063, 9.595], [7.38, 7.682, 2.69], [10.207, 3.839, 7.894], [1.714, 8.797, 5.866], [6.955, 1.563, 1.079], [8.873, 9.474, 9.404], [5.606, 3.951, 7.211], [11.386, 2.071, 9.51], [2.379, 6.658, 6.658], [4.799, 2.06, 2.957], [0.299, 6.849, 11.246], [3.674, 3.834, 9.009], [1.661, 10.366, 1.577], [10.231, 10.357, 2.552], [8.591, 3.304, 1.247], [5.072, 8.462, 3.549], [3.974, 10.703, 2.844], [1.347, 6.984, 4.339], [11.052, 9.549, 0.515], [6.486, 10.074, 1.981], [0.032, 8.334, 9.137], [6.436, 8.271, 0.216], [5.107, 3.93, 4.269], [0.202, 0.755, 7.242], [6.093, 6.052, 4.296], [8.348, 0.697, 8.641], [2.637, 1.284, 1.804], [2.382, 2.206, 4.3], [1.782, 0.054, 9.344], [8.795, 10.03, 4.59], [7.348, 10.722, 6.694], [2.621, 1.884, 8.227], [6.878, 3.202, 2.818], [11.159, 4.528, 10.233], [6.159, 10.683, 4.454], [7.734, 5.247, 0.202], [11.262, 8.793, 4.327], [8.837, 9.097, 1.048], [4.858, 8.201, 9.862], [7.988, 3.858, 7.162], [6.061, 4.505, 9.73], [11.068, 11.402, 4.768], [2.873, 3.801, 2.279], [1.742, 9.021, 11.088], [1.185, 4.75, 0.997], [7.001, 8.339, 5.302], [4.563, 6.179, 8.263], [9.957, 5.221, 1.014], [6.085, 0.207, 10.744]], "Si": [[10.34, 10.111, 4.151], [10.78, 1.089, 5.897], [3.068, 11.158, 1.584], [5.383, 10.031, 3.19], [0.357, 0.667, 8.822], [2.271, 5.952, 5.203], [11.398, 3.606, 8.965], [7.921, 0.77, 7.075], [3.795, 7.485, 8.845], [6.386, 7.595, 3.986], [8.934, 11.069, 9.719], [7.336, 5.452, 10.062], [3.199, 2.326, 2.898], [11.335, 5.336, 0.192], [10.302, 9.308, 8.537], [1.109, 7.801, 10.233], [7.359, 9.932, 5.29], [1.112, 3.21, 4.548], [4.97, 4.646, 8.533], [7.321, 8.765, 1.469]]}}, "structure_relaxed_by_dft": {"cubic_cell_side_angstrom": 11.312, "positions_angstrom": {"B": [[7.202, 0.57, 0.173], [2.335, 8.039, 6.601], [0.734, 8.018, 4.8], [9.824, 9.444, 1.358], [1.335, 4.423, 2.255], [8.542, 4.626, 0.863], [2.811, 3.207, 8.324], [4.758, 0.057, 10.653], [7.218, 3.4, 7.013], [0.913, 9.387, 0.571], [4.787, 5.216, 4.389], [2.984, 0.763, 9.016], [7.468, 2.635, 1.776], [5.466, 3.074, 3.197], [9.194, 4.345, 8.271], [5.959, 7.816, 10.295]], "O": [[0.53, 3.959, 3.265], [3.93, 10.805, 0.256], [9.241, 1.074, 6.253], [11.268, 2.358, 5.329], [3.564, 5.778, 4.604], [8.469, 0.084, 11.128], [1.783, 3.936, 8.842], [8.561, 5.024, 9.275], [10.607, 10.836, 9.253], [6.9, 2.073, 6.883], [6.846, 6.953, 9.706], [1.61, 4.327, 5.607], [10.007, 9.463, 6.827], [3.259, 8.598, 7.455], [4.241, 0.606, 9.503], [2.5, 6.98, 9.349], [7.16, 7.569, 2.729], [10.557, 4.241, 8.306], [1.553, 8.711, 5.702], [7.063, 1.494, 1.158], [8.855, 9.314, 9.29], [6.272, 4.39, 6.919], [0.051, 1.945, 9.328], [2.231, 6.655, 6.691], [4.613, 2.222, 2.554], [0.147, 6.53, 10.563], [3.944, 3.779, 7.892], [1.563, 10.164, 1.478], [10.042, 10.173, 2.465], [8.562, 3.356, 1.362], [4.882, 8.411, 3.61], [3.799, 10.672, 2.843], [1.078, 6.727, 4.43], [10.862, 9.225, 0.48], [6.328, 9.976, 2.043], [0.181, 8.32, 8.774], [6.172, 8.193, 0.266], [4.886, 3.883, 4.138], [0.417, 0.513, 7.1], [5.896, 6.001, 4.38], [8.275, 0.67, 8.67], [2.459, 1.245, 1.582], [2.322, 2.236, 4.066], [1.899, 11.256, 9.271], [8.57, 10.017, 4.502], [7.204, 10.716, 6.69], [2.676, 1.843, 8.229], [6.784, 3.14, 2.861], [0.033, 3.955, 10.853], [5.952, 10.65, 4.488], [7.372, 5.076, 0.278], [10.937, 8.557, 4.247], [8.615, 8.897, 1.017], [4.838, 8.252, 9.624], [8.531, 3.718, 7.268], [5.909, 4.548, 9.481], [10.968, 11.19, 4.636], [2.554, 3.84, 1.994], [1.66, 8.702, 10.981], [0.922, 5.467, 1.488], [6.834, 8.311, 5.34], [4.672, 6.308, 7.89], [9.64, 5.429, 0.86], [6.125, 0.104, 10.79]], "Si": [[10.12, 9.947, 4.069], [10.784, 0.906, 5.844], [2.938, 11.012, 1.511], [5.193, 9.977, 3.226], [0.493, 0.55, 8.69], [2.116, 5.827, 5.31], [0.285, 3.545, 9.321], [7.905, 0.798, 7.093], [3.828, 7.521, 8.572], [6.197, 7.537, 4.051], [8.926, 10.901, 9.662], [7.18, 5.413, 10.022], [2.996, 2.384, 2.59], [11.151, 5.369, 0.305], [10.225, 9.212, 8.323], [1.121, 7.62, 9.904], [7.18, 9.91, 5.294], [1.093, 3.176, 4.585], [5.172, 4.786, 8.043], [7.104, 8.642, 1.502]]}}, "run_times": ["melt and quench on the learned potential PET-MAD-S 1.6, 6 runs (97 to 100 atoms): 2,860 to 4,270 s each on 4 vCPUs (AMD EPYC, Intel Xeon).", "r²SCAN+rVV10 relaxation in VASP, 6 runs (97 to 100 atoms): 281 to 829 s each on 16 vCPUs (AMD EPYC, Intel Xeon).", "r²SCAN response to a field in VASP, 4 runs (97 to 100 atoms): 679 to 1,193 s each on 16 vCPUs (AMD EPYC, Intel Xeon).", "r²SCAN response to a field in VASP (again, by damped steps, as the Born charges had missed their sum rule), 3 runs (100 atoms): 1,005 to 2,899 s each on 16 vCPUs (AMD EPYC, Intel Xeon).", "r²SCAN+rVV10 force constants in VASP, 4 runs (97 to 100 atoms): 400 to 661 s each on 16 vCPUs (AMD EPYC).", "r²SCAN+rVV10 elastic constants in VASP, 6 runs (97 to 100 atoms): 642 to 1,083 s each on 16 vCPUs (AMD EPYC, Intel Xeon).", "HSE06 levels in VASP, 4 runs (97 to 100 atoms): 73 to 115 s each on 16 vCPUs (AMD EPYC, Intel Xeon).", "r²SCAN optical spectrum in VASP, 4 runs (97 to 100 atoms): 381 to 436 s each on 16 vCPUs (AMD EPYC, Intel Xeon)."]}